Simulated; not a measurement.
{"material": "amorphous SiO₂/largely crystalline HfO₂ with an oxide layer of 75% Sr and 25% Ho", "family": "dipole layers between amorphous silica and largely crystalline hafnia", "design": {"dopant": "Sr", "codopant": "Ho", "share": 25}, "added_cations_1e14_per_cm2": {"Ho": 1.81, "Sr": 5.44}, "method": "Learned potentials made this structure. NEP89 quenched the two films, and PET-MAD relaxed them, and then, with every mass set to 25 u, melted the middle of the stack at 5000 K, held it at 3200 K for 4.5 ps, cooled it to 1400 K in 9 ps and then to 100 K, and relaxed it. r²SCAN in our DFT code at 500 eV (PAW, Γ point, dipole correction) then relaxed it for up to 12 steps, towards 0.12 eV/Å. Atoms tagged 0 stayed where the potentials put them, and those tagged 2 moved as one body. The undoped stacks' and crystalline oxides' values were calculated beforehand in our DFT code, with the same PAW files. A threshold shift is the vacuum step of a blank, which is the same stack with a layer of HfO₂, less this stack's. The learned potential is poor for open 4f shells, so it melted Y in place of Ho, and only the DFT relaxation tells the two apart. There Ho is trivalent, with its 4f electrons held in the core, so their levels are left out of the gap.", "check_against_measurements": "This method missed its check: for six elements, differences between mean shifts were 0.32 V off, where 0.25 was allowed and predicting no change gives 0.44. That supports a large change's direction, and not its size. The other quantities are unchecked. No measured shift was compared for Ho. Measured with Sr alone, in other stacks: the most negative of five caps of unknown dose (Kirsch et al., Applied Physics Letters, 2008), whose shifts were 0.25 to 0.6 V in size (Sivasubramani et al., VLSI Symposium 2007).", "limits": "There is no silicon channel, gate metal or fixed charge, and the layer was put at the interface by hand. The potentials have no explicit long-range electrostatics. PET-MAD's energies favour large dipoles more than r²SCAN's do, so it probably exaggerates differences between layers. The slab's free faces can set its gap. The melt's height is fixed by an assumed volume for each oxide, which the added thickness mostly repeats.", "note": "This is one small glass. Its step scatters from glass to glass by 0.6 to 1.2 V, depending on the layer, so only the mean of many is a prediction. A state's shares are as our DFT code divides it among the atoms, and another division would give other shares.", "caution": "Some of these results are doubtful; see the notes after them.", "zero_of_the_shifts": "The blank only adds HfO₂ to HfO₂, which should shift nothing, yet its vacuum step lies 0.26 ± 0.05 V from that of the stack with no layer, for an unknown cause. So the zero of these shifts is unsure by about that much, and those from the blank were mostly more negative than the measured ones.", "threshold_shift_of_all_cells_V": {"mean": -0.954, "standard_error": 0.081, "cells": 128, "mean_from_the_stack_with_no_layer": -0.689}, "r2SCAN": {"vacuum_step_hafnia_less_silica_eV": -0.109, "slab_gap_eV": 3.503, "highest_filled_state_shares": {"Si": 0.01, "O": 0.92, "Hf": 0.06, "Sr": 0.01, "Ho": 0.0}, "lowest_empty_state_shares": {"Si": 0.17, "O": 0.71, "Hf": 0.01, "Sr": 0.08, "Ho": 0.03}, "threshold_shift_V": -2.196, "largest_force_left_eV_per_angstrom": 0.074, "dopants": {"Ho": {"effective_coordination_number": 4.38, "oxygen_bond_angstrom": 2.166, "share_of_its_oxygens_on_Si": 0.78, "share_of_its_oxygens_on_Hf": 0.33}, "Sr": {"effective_coordination_number": 5.3, "oxygen_bond_angstrom": 2.498, "share_of_its_oxygens_on_Si": 0.75, "share_of_its_oxygens_on_Hf": 0.29}}, "Si_O_Si_bridges": 39, "oxygens_on_one_Si": 18, "O_O_bonds": 0}, "structure_from_the_learned_potentials": {"cell_angstrom": [10.5, 10.5, 29.0], "elements": "Si O Si Si Si O O Si O O Si O O O O O Si O Si O O O O Si O Si Si O O O O Si O O O Si Si Si O O O Si Si Si Si O Si O O O O O O Si O O Si O O O O O O O O O Si O O Si O O Hf Hf O O O O Hf O Hf O O O O O O O Hf O O O O Hf Hf O O O Hf Hf O O Hf Hf O O O Hf O O O O O O O Hf Hf O Hf O O O O O O O O Hf O Hf O Hf Hf O O Hf O Hf O Hf O Hf Hf O Sr O Sr O O Sr Sr O O Ho Sr O O O Ho O Sr", "tags": "00010100000110000111010101100011010000111011011010101100001101001110101121222121112211121121222212212221221122112221221111221112121121122122111111111111111111111", "positions_angstrom": [[4.517, 4.554, 6.126], [3.075, 4.313, 6.819], [4.161, 9.939, 6.143], [7.435, 0.874, 12.216], [8.043, 7.101, 6.209], [4.27, 0.942, 10.173], [4.951, 3.144, 5.47], [3.866, 0.668, 8.624], [1.1, 3.578, 8.486], [8.564, 9.489, 8.575], [5.426, 1.963, 6.486], [7.663, 10.23, 11.073], [0.387, 1.383, 12.118], [9.339, 2.092, 8.214], [1.422, 2.11, 6.379], [8.844, 5.83, 5.612], [1.598, 0.598, 6.959], [8.388, 2.162, 11.93], [4.857, 2.17, 11.086], [8.388, 7.815, 10.652], [9.036, 8.365, 6.271], [2.468, 4.462, 13.588], [6.899, 2.22, 7.052], [8.797, 4.65, 16.369], [2.257, 0.732, 8.438], [5.739, 4.938, 10.827], [8.753, 9.276, 10.198], [7.51, 6.721, 7.706], [4.508, 1.939, 7.84], [8.569, 0.456, 6.317], [5.437, 7.731, 18.198], [1.892, 1.329, 16.806], [5.689, 4.797, 7.233], [0.525, 7.022, 14.029], [2.621, 10.382, 5.924], [6.006, 6.187, 8.005], [9.541, 4.578, 6.328], [8.461, 1.982, 6.833], [7.008, 5.166, 11.767], [5.762, 6.041, 9.598], [10.348, 9.474, 13.361], [9.264, 9.726, 7.107], [3.935, 4.372, 12.931], [0.684, 8.534, 14.574], [1.624, 3.633, 6.933], [2.12, 9.892, 12.11], [0.541, 10.213, 12.036], [5.227, 0.574, 5.672], [4.371, 5.342, 11.661], [0.638, 4.596, 6.068], [3.8, 2.868, 12.108], [5.017, 7.252, 7.284], [3.311, 1.824, 16.237], [3.243, 9.41, 13.346], [9.304, 4.631, 7.961], [4.519, 5.859, 5.135], [5.155, 7.275, 5.658], [0.322, 10.137, 7.152], [8.816, 5.438, 14.964], [7.562, 0.554, 13.776], [6.736, 7.377, 5.274], [5.973, 1.509, 12.026], [4.384, 8.617, 5.237], [4.37, 9.854, 7.783], [5.541, 3.408, 10.265], [9.985, 3.463, 10.446], [9.908, 2.702, 11.88], [8.979, 3.137, 5.811], [2.158, 9.102, 14.537], [10.008, 3.449, 8.846], [5.064, 4.401, 14.044], [10.093, 3.811, 13.019], [3.644, 2.849, 22.345], [1.913, 6.499, 19.679], [8.887, 1.438, 21.86], [3.646, 1.476, 23.819], [1.896, 3.966, 22.043], [1.87, 10.473, 17.798], [0.145, 2.852, 22.34], [7.153, 7.828, 20.156], [5.386, 1.135, 19.746], [7.155, 5.285, 19.893], [5.392, 1.438, 21.859], [3.642, 6.736, 23.79], [1.972, 4.959, 18.169], [0.194, 10.494, 19.822], [5.42, 10.32, 18.203], [1.899, 9.223, 22.031], [5.391, 6.437, 19.714], [7.072, 2.563, 20.204], [7.144, 4.297, 23.863], [0.072, 5.342, 19.843], [3.641, 4.294, 23.865], [0.147, 8.106, 22.311], [5.392, 5.444, 23.429], [8.892, 3.964, 22.048], [5.315, 5.008, 18.109], [3.65, 9.532, 23.849], [8.897, 0.182, 23.437], [0.063, 9.06, 18.28], [5.392, 3.964, 22.053], [0.146, 4.297, 23.858], [7.147, 8.103, 22.315], [3.684, 3.866, 18.573], [0.143, 6.736, 23.783], [5.39, 6.691, 21.837], [3.583, 2.583, 20.16], [8.843, 6.523, 19.7], [5.401, 9.221, 22.034], [1.896, 6.696, 21.833], [0.776, 1.369, 15.7], [7.366, 7.892, 13.681], [7.141, 1.478, 23.82], [0.148, 9.534, 23.849], [0.146, 1.478, 23.81], [8.897, 1.152, 19.718], [3.648, 8.104, 22.313], [7.141, 6.737, 23.792], [7.036, 3.768, 18.504], [3.566, 0.028, 19.841], [8.731, 5.237, 17.91], [8.906, 2.707, 18.448], [8.888, 6.693, 21.834], [7.151, 9.533, 23.854], [7.498, 3.674, 16.369], [3.645, 7.78, 20.126], [0.246, 2.571, 20.219], [1.896, 5.444, 23.422], [5.383, 2.512, 18.24], [7.141, 2.85, 22.346], [7.171, 0.058, 19.948], [7.147, 9.133, 18.391], [8.894, 5.444, 23.424], [1.855, 7.886, 18.198], [10.373, 8.8, 15.942], [5.399, 0.182, 23.438], [1.9, 1.44, 21.858], [0.165, 3.834, 18.542], [8.896, 9.221, 22.032], [1.9, 0.182, 23.435], [8.893, 7.849, 18.194], [1.882, 1.105, 19.803], [3.71, 9.026, 18.228], [6.948, 9.147, 16.355], [2.315, 1.841, 13.898], [0.12, 7.851, 20.113], [6.036, 7.996, 11.664], [4.013, 9.018, 16.344], [4.154, 8.144, 13.057], [5.272, 0.542, 15.83], [8.949, 6.483, 12.526], [10.249, 9.768, 10.697], [1.739, 2.415, 18.139], [0.637, 4.954, 14.583], [7.25, 3.665, 13.851], [4.05, 0.23, 13.71], [8.897, 10.358, 18.085], [3.656, 5.273, 20.003], [8.371, 9.327, 14.863], [10.351, 4.068, 16.445], [5.398, 7.369, 15.394]]}, "structure_after_r2SCAN": {"cell_angstrom": [10.5, 10.5, 29.0], "elements": "Si O Si Si Si O O Si O O Si O O O O O Si O Si O O O O Si O Si Si O O O O Si O O O Si Si Si O O O Si Si Si Si O Si O O O O O O Si O O Si O O O O O O O O O Si O O Si O O Hf Hf O O O O Hf O Hf O O O O O O O Hf O O O O Hf Hf O O O Hf Hf O O Hf Hf O O O Hf O O O O O O O Hf Hf O Hf O O O O O O O O Hf O Hf O Hf Hf O O Hf O Hf O Hf O Hf Hf O Sr O Sr O O Sr Sr O O Ho Sr O O O Ho O Sr", "tags": "00010100000110000111010101100011010000111011011010101100001101001110101121222121112211121121222212212221221122112221221111221112121121122122111111111111111111111", "positions_angstrom": [[4.517, 4.554, 6.126], [3.075, 4.313, 6.819], [4.161, 9.939, 6.143], [7.436, 0.706, 12.172], [8.043, 7.101, 6.209], [4.237, 0.899, 10.18], [4.951, 3.144, 5.47], [3.866, 0.668, 8.624], [1.1, 3.578, 8.486], [8.564, 9.489, 8.575], [5.426, 1.963, 6.486], [7.665, 10.091, 11.013], [0.489, 1.231, 11.927], [9.339, 2.092, 8.214], [1.422, 2.11, 6.379], [8.844, 5.83, 5.612], [1.598, 0.598, 6.959], [8.498, 1.932, 12.025], [4.848, 2.137, 11.051], [8.416, 7.669, 10.523], [9.036, 8.365, 6.271], [2.425, 4.415, 13.575], [6.899, 2.22, 7.052], [8.652, 4.122, 16.067], [2.257, 0.732, 8.438], [5.606, 4.87, 10.738], [8.77, 9.152, 10.153], [7.51, 6.721, 7.706], [4.508, 1.939, 7.84], [8.569, 0.456, 6.317], [5.258, 7.12, 17.828], [1.735, 0.831, 16.543], [5.689, 4.797, 7.233], [0.358, 6.789, 13.751], [2.621, 10.382, 5.924], [6.006, 6.187, 8.005], [9.541, 4.578, 6.328], [8.461, 1.982, 6.833], [6.898, 4.979, 11.654], [5.705, 6.034, 9.572], [10.309, 9.328, 13.179], [9.264, 9.726, 7.107], [3.871, 4.4, 12.895], [0.587, 8.289, 14.31], [1.624, 3.633, 6.933], [2.121, 9.667, 11.92], [0.565, 10.056, 11.896], [5.227, 0.574, 5.672], [4.241, 5.292, 11.553], [0.638, 4.596, 6.068], [3.895, 2.832, 12.176], [5.017, 7.252, 7.284], [3.128, 1.651, 16.217], [3.194, 9.242, 13.194], [9.304, 4.631, 7.961], [4.519, 5.859, 5.135], [5.155, 7.275, 5.658], [0.322, 10.137, 7.152], [8.703, 5.056, 14.756], [7.367, 0.259, 13.693], [6.736, 7.377, 5.274], [6.064, 1.516, 11.888], [4.384, 8.617, 5.237], [4.37, 9.854, 7.783], [5.376, 3.368, 10.123], [9.916, 3.391, 10.44], [9.982, 2.535, 11.842], [8.979, 3.137, 5.811], [2.102, 8.707, 14.281], [10.008, 3.449, 8.846], [5.003, 4.598, 13.989], [10.313, 3.602, 12.963], [3.43, 2.255, 21.996], [1.724, 5.881, 19.315], [8.674, 0.844, 21.51], [3.433, 0.883, 23.47], [1.683, 3.373, 21.693], [1.796, 9.945, 17.469], [-0.068, 2.259, 21.991], [6.957, 7.242, 19.81], [5.195, 0.56, 19.434], [6.949, 4.708, 19.528], [5.179, 0.845, 21.51], [3.428, 6.143, 23.441], [1.742, 4.356, 17.742], [0.011, 9.908, 19.472], [5.22, 9.706, 17.966], [1.686, 8.63, 21.682], [5.16, 5.82, 19.346], [6.873, 1.99, 19.865], [6.931, 3.704, 23.514], [-0.106, 4.768, 19.538], [3.428, 3.701, 23.516], [-0.066, 7.513, 21.962], [5.179, 4.851, 23.08], [8.679, 3.37, 21.699], [5.11, 4.373, 17.746], [3.437, 8.939, 23.5], [8.684, -0.411, 23.088], [-0.126, 8.477, 17.964], [5.179, 3.371, 21.704], [-0.067, 3.703, 23.508], [6.934, 7.51, 21.966], [3.483, 3.215, 18.087], [-0.07, 6.143, 23.434], [5.176, 6.098, 21.488], [3.381, 1.997, 19.734], [8.652, 5.956, 19.369], [5.188, 8.628, 21.685], [1.683, 6.103, 21.484], [0.773, 0.781, 15.307], [7.448, 7.644, 13.48], [6.928, 0.885, 23.471], [-0.065, 8.941, 23.5], [-0.067, 0.884, 23.461], [8.717, 0.586, 19.377], [3.435, 7.511, 21.963], [6.928, 6.143, 23.442], [6.843, 3.188, 18.169], [3.362, -0.569, 19.559], [8.609, 4.65, 17.624], [8.686, 2.108, 18.066], [8.675, 6.1, 21.484], [6.938, 8.94, 23.505], [7.324, 3.192, 16.026], [3.447, 7.174, 19.767], [-0.022, 1.988, 19.901], [1.682, 4.851, 23.072], [5.271, 1.866, 17.856], [6.928, 2.257, 21.997], [7.001, -0.515, 19.634], [6.963, 8.563, 18.104], [8.681, 4.851, 23.074], [1.649, 7.296, 17.837], [10.284, 8.441, 15.703], [5.186, -0.411, 23.089], [1.687, 0.847, 21.508], [-0.081, 3.269, 18.228], [8.683, 8.628, 21.682], [1.686, -0.411, 23.086], [8.707, 7.271, 17.834], [1.688, 0.515, 19.486], [3.517, 8.459, 17.92], [6.763, 8.733, 16.082], [2.228, 1.822, 13.772], [-0.093, 7.272, 19.764], [6.11, 7.899, 11.561], [3.868, 8.581, 16.054], [4.233, 8.087, 12.879], [5.132, 0.163, 15.712], [8.936, 6.184, 12.311], [10.27, 9.644, 10.557], [1.337, 1.793, 17.858], [0.571, 4.831, 14.576], [7.003, 3.443, 13.654], [3.859, 0.128, 13.627], [8.709, 9.793, 17.74], [3.423, 4.668, 19.567], [8.284, 9.064, 14.753], [10.17, 3.487, 16.095], [5.328, 6.974, 15.115]]}, "notes_on_the_results": {"known_limit": "Where our DFT code holds a lanthanide's 4f shell in the core, it uses pslibrary's PAW files with an added f projector. That projector was set by agreement with VASP, so a repeat in VASP isn't wholly independent. "}, "run_times": ["melt and quench of 2 cells with the learned potential PET-MAD, 64 runs (161 atoms): 2,515 to 6,656 s each on 4 vCPUs (AMD EPYC, Intel Xeon).", "r²SCAN relaxation in our DFT code, 128 runs (161 atoms): 128 to 1,848 s each on 16 vCPUs (AMD EPYC, Intel Xeon).", "HSE06 single point in our DFT code, 4 runs (161 atoms): 502 to 836 s each on 16 vCPUs (AMD EPYC, Intel Xeon)."]}